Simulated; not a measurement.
{"formula": "Rb3NdBi2S6", "space_group": "C2/m", "property": "orbital make-up of the electronic states", "method": {"name": "r²SCAN+rVV10, with Löwdin's projections of the states", "program": "our DFT code", "known_error": "In our tests on 61 crystals, our DFT code and VASP agreed within 0.05 eV on a centre and 1 point on a share nine times in ten, but another choice of orbitals often changes a share by 10 to 60% of itself, and typically moves a centre by 0.1 eV, or by 0.3 for an early metal's d and 0.7 for a metal's p."}, "notes": ["Our DFT code projects the states on free atoms' orbitals, made orthogonal by Löwdin's method, and our own script averages over energy, so counts and shares are approximate.", "A shell's centre is the mean energy of the middle 80% of its filled states, over all its element's atoms, and its marks are the means around their 10% and 90% points. Its count includes its share of the bonds, so a formally empty shell has one too.", "Energies are from the valence-band top, and states are counted down to −17 eV. A shell may have gaps between its marks, so its centre is a mean and needn't be a level. Weight in a distant band can pull a mark far out, and the centre too.", "The shares of the highest filled and the lowest empty state are means over any states that are degenerate with them. Those within 0.3 eV can differ, since a flatter band nearby can outweigh that state.", "The rest of the states lies in shells that aren't named, such as most elements' outer s, or in no orbital, as between the atoms. Most metals' empty p shells aren't projected on, so their neighbours' counts and shares take in part of that weight.", "The d shell of Nd is wide enough to take in part of the neighbours' states, so its weight in the filled states can be too high.", "These states are calculated without spin–orbit coupling, which would split Bi 6p and Rb 4p.", "The remaining notes are on the crystal's structure and ground state.", "Nd is calculated as trivalent, with its 4f electrons held in the core, so their moment and levels are left out. Its PAW file is pslibrary's, regenerated with an added f projector that was set by agreement with VASP.", "Without spin–orbit coupling, the gap in r²SCAN+rVV10 of a compound of Pb, Bi or Po can be far wider than the real one, as it is in PbTe and Bi₂Te₃."], "structure": {"cell": {"a": 7.203, "b": 12.477, "c": 8.002, "beta": 107.48}, "sites": [["Rb", "2a", 0, 0, 0], ["Rb", "4g", 0, 0.3325, 0], ["Nd", "2d", 0, 0.5, 0.5], ["Bi", "4h", 0, 0.1666, 0.5], ["S", "4i", 0.2328, 0, 0.7019], ["S", "8j", 0.2345, 0.3328, 0.7017]], "relaxed_in": "r²SCAN+rVV10", "starting_structure": "a calculated one from the Alexandria database"}, "values": {"filled_shells": {"Rb 4p": {"electrons_per_atom": 6.0, "centre_eV": -10.32, "lower_mark_eV": -10.7, "upper_mark_eV": -10.1}, "Nd 5d": {"electrons_per_atom": 1.8, "centre_eV": null, "lower_mark_eV": null, "upper_mark_eV": -0.6}, "Bi 6s": {"electrons_per_atom": 2.0, "centre_eV": -9.47, "lower_mark_eV": -12.8, "upper_mark_eV": -2.4}, "Bi 6p": {"electrons_per_atom": 2.1, "centre_eV": null, "lower_mark_eV": null, "upper_mark_eV": -2.1}, "S 3p": {"electrons_per_atom": 4.9, "centre_eV": -1.56, "lower_mark_eV": -3.3, "upper_mark_eV": -0.5}}, "shares_within_0.3_eV_of_the_valence_band_top_percent": {"S 3p": 82, "Bi 6s": 12, "Nd 5d": 3, "the rest": 3}, "shares_within_0.3_eV_of_the_conduction_band_bottom_percent": {"Bi 6p": 58, "S 3p": 20, "Nd 5d": 1, "the rest": 21}, "shares_of_the_highest_filled_state_percent": {"S 3p": 83, "Bi 6s": 13, "the rest": 3}, "shares_of_the_lowest_empty_state_percent": {"Bi 6p": 55, "S 3p": 19, "the rest": 26}}, "ground_state": {"method": "r²SCAN+rVV10", "program": "our DFT code", "energy_above_hull_meV_per_atom": 0, "magnetic_order_without_4f_moments": "none"}, "notes_on_the_results": {"notes": ["Part of Nd 5d lies far down, among the s bands, which pull its lower mark down to −11.5 eV, and can pull its centre too, which comes out at −2.95 eV, so neither is given as a value.", "Part of Bi 6p lies far down, among the s bands, which pull its lower mark down to −11.2 eV, and can pull its centre too, which comes out at −3.75 eV, so neither is given as a value.", "The highest energy at which Rb 4p holds most of the states is −9.97 eV, with no empty range between that and the next filled states."]}, "run_times": {"this_property": ["Our DFT code, r²SCAN+rVV10 single point with density of states (12 atoms, 4×4×4 k-mesh, 648-point k-mesh for the density of states): 21 s on 16 vCPUs (AMD EPYC)."]}}